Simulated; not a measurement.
{"series": "Interstitial F at the dislocations of InP", "what_changes": "the dislocation", "about": "These values are gathered from the members' own records, and the series may have further members that aren't given here. A pair of members is compared in the methods that have both. The methods disagree on it if two put it in opposite orders, each by more than any stated margin, and it's otherwise too close to tell if one is within that margin. Signs are counted likewise. A percentage is null where the mean size is within the margin. Agreement between methods doesn't show that they're right.", "quantities": [{"quantity": "the binding energy at the best place found, with the Fermi level at mid-gap unless a note says otherwise, in eV (positive for attraction)", "methods_and_checks": ["Plane-wave PAW DFT, on periodic arrays of dislocations 1 to 4 nm apart. r²SCAN relaxed the structures, and the other methods are single points. This kind of calculation missed its small check against measurements. In Si, r²SCAN binds neutral O 44% and neutral B 90% more strongly than measured, and neutral Au 53% more weakly, though measurements average over sites. A weaker check of sites, mostly against images of nitride alloys, passed with 9 of 10: in eight cases in GaN, AlN and diamond (four from one experiment) r²SCAN puts the solute on the observed side of the core, as its size alone would, and in GaN it picks the dislocation that gathers more Al, but not the one that gathers more Mg. Binding energies in other hosts, and the charge levels, are unchecked."], "members": [{"member": "30° Shockley partial (In core)", "note": "Its charge is +1 at the core and −1 in the perfect crystal. Its Fermi level is 65% of the way up the gap. Its record lists doubts.", "r²SCAN": 1.39, "HSE06": 1.57, "dielectric-dependent r²SCAN hybrid": 1.36}, {"member": "30° Shockley partial (P core)", "note": "Its charge is −1 at the core and −1 in the perfect crystal. Its record lists doubts.", "r²SCAN": 0.77, "HSE06": 0.8, "dielectric-dependent r²SCAN hybrid": 0.77}, {"member": "90° Shockley partial (In core; double period)", "note": "Its charge is +1 at the core and −1 in the perfect crystal. Its Fermi level is 64% of the way up the gap. Its record lists doubts.", "r²SCAN": 1.25, "HSE06": 1.5, "dielectric-dependent r²SCAN hybrid": 1.25}, {"member": "90° Shockley partial (P core; double period)", "note": "Its charge is −1 at the core and −1 in the perfect crystal. Its record lists doubts.", "r²SCAN": 0.81, "HSE06": 0.85, "dielectric-dependent r²SCAN hybrid": 0.83}, {"member": "perfect 60° dislocation (In core)", "note": "Its charge is +1 at the core and −1 in the perfect crystal. Its record lists doubts.", "r²SCAN": 0.74, "HSE06": 1.0, "dielectric-dependent r²SCAN hybrid": 0.79}, {"member": "perfect 60° dislocation (P core)", "note": "Its charge is +1 at the core and −1 in the perfect crystal. Its Fermi level is 63% of the way up the gap. Its record lists doubts.", "r²SCAN": 1.09, "HSE06": 1.34, "dielectric-dependent r²SCAN hybrid": 1.06}, {"member": "Lomer edge dislocation (In core)", "note": "Its charge is +1 at the core and −1 in the perfect crystal. Its record lists doubts.", "r²SCAN": 1.56, "HSE06": 1.91, "dielectric-dependent r²SCAN hybrid": 1.68}, {"member": "Lomer edge dislocation (P core)", "note": "Its charge is −1 at the core and −1 in the perfect crystal. Its record lists doubts.", "r²SCAN": 0.92, "HSE06": 0.98, "dielectric-dependent r²SCAN hybrid": 0.97}, {"member": "perfect screw dislocation (glide set)", "note": "Its charge is +1 at the core and −1 in the perfect crystal.", "r²SCAN": 1.74, "HSE06": 2.11, "dielectric-dependent r²SCAN hybrid": 1.88}], "agreement": {"margin": 0.03, "all methods": {"on_each_member's_sign": {"agree": 9, "disagree": 0}, "on_each_pair's_order": {"agree": 33, "disagree": 1, "too_close_to_tell": 2}}, "HSE06 against r²SCAN": {"on_each_member's_sign": {"agree": 9, "disagree": 0}, "on_each_pair's_order": {"agree": 33, "disagree": 1, "too_close_to_tell": 2}, "mean_difference": 0.199, "mean_absolute_difference_as_percent_of_the_mean_size": 17.4, "mean_absolute_difference_in_changes_between_members_as_percent_of_their_mean_size": 35.1}, "dielectric-dependent r²SCAN hybrid against r²SCAN": {"on_each_member's_sign": {"agree": 9, "disagree": 0}, "on_each_pair's_order": {"agree": 35, "disagree": 0, "too_close_to_tell": 1}, "mean_difference": 0.0356, "mean_absolute_difference_as_percent_of_the_mean_size": 4.3, "mean_absolute_difference_in_changes_between_members_as_percent_of_their_mean_size": 16.3}}}]}